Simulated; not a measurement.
{"material": "La on 6H-SiC(0001)", "family": "contacts to silicon carbide", "design": {"semiconductor": "6H-SiC", "face": "(0001)", "contact": "La"}, "name": "La on 6H-SiC(0001)", "semiconductor": "6H-SiC", "semiconductor_face": "(0001)", "contact": "La", "contact_structure": "fcc", "contact_space_group": "Fm-3m", "spin": "none, so any magnetic order is left out", "terminating_element": null, "segregated_element": null, "method": "Periodic cells of alternating semiconductor and contact, each with two interfaces and its own orientation of the contact, which takes the strain. The learned potential PET-MAD chose each cell's endings and arrangement. Our DFT code then relaxed all but the semiconductor's middle in r²SCAN (PAW, 480 eV). A barrier joins r²SCAN's Fermi level to the bulk's HSE06 band edges through the electrostatic potential in that middle, with spin–orbit coupling in the valence edge. It is the named face's, and the interface energy is the mean of that face's and the opposite one's. The interface energy is against the bulk semiconductor and the strained contact, whose strain energy is the learned potential's, at the chemical potentials given, which are in the middle of any range that is left free, and against the pure element for any added atoms. That with no reservoir has each cell at the potentials that favour it least, of those that the two crystals allow. A relaxation has settled once its forces are under 0.12 eV/Å and the next step promises under 0.03 eV, or once they are under 0.35 eV/Å and two steps have gained under 0.03 eV.", "check_against_measurements": {"summary": "This method failed its comparison with measurements on such contacts. Against 8 published barriers of cleanly laid or reacted contacts on bare 6H-SiC, it was 0.39 eV off (root mean square), and 0.18 eV too high on average. Seven more, on oxygen-covered 3C-SiC, were 0.71 eV too low. Over all 15, the difference between two contacts was 0.51 eV off, which is worse than the 0.41 eV of predicting none, and had the right sign in only 12 of 23 pairs that differ by 0.2 eV or more. Most compounds, and interface energies, are unchecked. The calculated gaps are 0.11 to 0.14 eV under the measured ones in Hara's thesis (Kyoto University). So these values are this method's, and aren't known to be a real contact's.", "properties": {}}, "notes": ["on this polar face the barrier is rough, as the potential's slope in the semiconductor's middle is followed in a straight line to the face", "every interface is clean and at 0 K; the search lets the outer 3 to 4 Å of each crystal mix, which for a reactive metal can take up most or all of the contact, as that may be only 11 Å thick", "the search is short and can miss the lowest arrangement, and the barriers have no image lowering or band bending", "the k-mesh is shifted to leave out the zone's centre, so states at a band's very edge aren't sampled; a negative barrier means that the Fermi level lies in the band, and its size is rough", "VASP supplied the band edges' small steps from the k-mesh to the true extrema, and the spin–orbit shift", "the search could add or remove outer atoms, so the element that meets the contact needn't be the one that usually ends this face"], "caution": "Some of these results are doubtful; see the notes after them.", "electron_barrier_eV": 0.94, "hole_barrier_eV": 1.97, "hse06_band_gap_eV": 2.91, "interface_energy_J_per_m2": 0.45, "interface_energy_with_no_reservoir_J_per_m2": 0.52, "values_are": "means over the cells", "cells_without_a_result": 0, "barrier_standard_error_eV": 0.27, "barrier_standard_error_is": "from the 0.27 eV by which such a contact's cells usually scatter", "chemical_potentials_against_the_elements_eV": {"Si": -0.36, "C": -0.36, "La": 0.0}, "cells": [{"contact_face": "(100)", "contact_strains_percent": [0.8, -3.0], "area_angstrom2": 41.0, "formula": "C36La19Si37", "electron_barrier_eV": 0.94, "hole_barrier_eV": 1.97, "interface_energy_J_per_m2": 0.45, "rough_electron_barrier_at_the_opposite_face_eV": 1.84, "k_mesh": [6, 4, 1], "largest_force_eV_per_angstrom": 0.159, "relaxation_settled": true, "thickest_mixed_layer_angstrom": 2.2, "contact_atoms": 19, "contact_atoms_over_3.6_angstrom_from_the_semiconductors": 8, "structure_from_the_learned_potential": {"lattice_angstrom": [[0.0, 5.329, 0.0], [-7.692, -2.664, 0.0], [2.08, 1.068, 35.332]], "species": ["La", "La", "La", "La", "Si", "Si", "La", "La", "La", "C", "C", "C", "C", "C", "Si", "Si", "Si", "Si", "Si", "C", "C", "C", "C", "C", "Si", "Si", "Si", "Si", "Si", "C", "C", "C", "C", "C", "Si", "Si", "Si", "Si", "Si", "C", "C", "C", "C", "C", "Si", "Si", "Si", "Si", "Si", "C", "C", "C", "C", "C", "Si", "Si", "Si", "Si", "Si", "C", "C", "C", "C", "C", "Si", "Si", "Si", "Si", "Si", "Si", "C", "C", "C", "Si", "Si", "C", "C", "Si", "Si", "La", "C", "La", "La", "La", "La", "La", "La", "La", "La", "La", "La", "La"], "cartesian_positions_angstrom": [[-6.177, 0.908, -14.235], [-1.334, 0.93, -13.786], [-3.28, 3.596, -13.817], [-6.146, -1.701, -12.524], [-3.947, 0.902, -12.027], [-0.662, 3.566, -12.008], [-1.253, 0.752, -9.946], [-3.346, 3.42, -9.946], [-6.139, 0.574, -9.932], [-3.063, 1.796, -7.927], [-1.556, 4.461, -7.924], [-7.668, -0.884, -7.879], [-4.639, -0.884, -7.879], [-6.156, 1.747, -7.782], [-1.515, 2.692, -7.287], [-3.103, 0.028, -7.286], [-7.68, 2.657, -7.252], [-4.63, 2.658, -7.255], [-6.155, -0.05, -7.15], [-6.155, -0.011, -5.285], [-3.079, 0.004, -5.358], [-4.607, 2.665, -5.342], [-0.01, 0.001, -5.341], [-1.54, 2.669, -5.358], [-0.015, 1.773, -4.719], [-4.603, -0.892, -4.719], [-6.154, 1.783, -4.725], [-1.546, 4.442, -4.735], [-3.072, 1.776, -4.736], [0.0, 1.776, -2.831], [-4.615, -0.888, -2.831], [-6.153, 1.776, -2.831], [-1.538, 4.441, -2.831], [-3.077, 1.776, -2.831], [-1.538, 0.888, -2.204], [-6.153, -1.776, -2.204], [0.0, 3.553, -2.204], [-3.077, 3.553, -2.204], [-4.615, 0.888, -2.204], [-1.538, 0.888, -0.317], [-6.153, -1.776, -0.317], [0.0, 3.553, -0.317], [-3.077, 3.553, -0.317], [-4.615, 0.888, -0.317], [-6.153, 0.0, 0.314], [-3.077, 0.0, 0.314], [-4.615, 2.664, 0.314], [0.0, 0.0, 0.314], [-1.538, 2.664, 0.314], [-6.153, 0.0, 2.206], [-3.077, 0.0, 2.206], [-4.615, 2.664, 2.206], [0.0, 0.0, 2.206], [-1.538, 2.664, 2.206], [-1.538, 0.888, 2.831], [-6.153, -1.776, 2.831], [0.0, 3.553, 2.831], [-3.077, 3.553, 2.831], [-4.615, 0.888, 2.831], [-1.537, 0.875, 4.77], [-6.163, -1.763, 4.704], [-0.011, 3.547, 4.731], [-3.064, 3.547, 4.73], [-4.605, 0.902, 4.702], [0.002, 1.779, 5.38], [-4.612, -0.879, 5.279], [-6.155, 1.785, 5.282], [-1.538, 4.42, 5.407], [-3.078, 1.779, 5.376], [-4.681, 2.734, 7.768], [-4.616, -0.866, 7.124], [-6.155, 1.797, 7.127], [-3.099, 1.778, 7.303], [-3.131, -0.027, 7.852], [-6.089, 0.068, 7.77], [-1.54, 4.384, 7.372], [0.017, 1.779, 7.309], [-7.638, 2.635, 7.853], [-1.543, 2.549, 8.089], [-4.019, 1.64, 10.388], [-1.546, 2.24, 9.982], [-1.536, -0.625, 10.39], [-6.785, -1.034, 10.388], [-1.558, 2.048, 12.802], [-4.184, -0.692, 13.344], [-6.592, 1.916, 13.426], [-6.672, -0.679, 15.816], [-4.017, 1.971, 16.033], [-1.626, -0.721, 15.838], [-6.771, 1.972, 18.284], [-4.116, -0.708, 18.716], [-1.436, 1.985, 18.499]]}, "structure_relaxed_in_r2scan": {"lattice_angstrom": [[0.0, 5.329, 0.0], [-7.692, -2.664, 0.0], [2.008, 1.013, 35.592]], "species": ["La", "La", "La", "La", "Si", "Si", "La", "La", "La", "C", "C", "C", "C", "C", "Si", "Si", "Si", "Si", "Si", "C", "C", "C", "C", "C", "Si", "Si", "Si", "Si", "Si", "C", "C", "C", "C", "C", "Si", "Si", "Si", "Si", "Si", "C", "C", "C", "C", "C", "Si", "Si", "Si", "Si", "Si", "C", "C", "C", "C", "C", "Si", "Si", "Si", "Si", "Si", "C", "C", "C", "C", "C", "Si", "Si", "Si", "Si", "Si", "Si", "C", "C", "C", "Si", "Si", "C", "C", "Si", "Si", "La", "C", "La", "La", "La", "La", "La", "La", "La", "La", "La", "La", "La"], "cartesian_positions_angstrom": [[-6.117, 0.879, -14.331], [-1.381, 0.938, -13.818], [-3.262, 3.655, -13.842], [-6.2, -1.483, -12.473], [-3.964, 0.932, -12.082], [-0.64, 3.58, -12.093], [-1.298, 0.737, -9.885], [-3.323, 3.403, -9.903], [-6.149, 0.529, -9.913], [-3.06, 1.783, -7.938], [-1.558, 4.446, -7.935], [-7.67, -0.888, -7.911], [-4.639, -0.89, -7.911], [-6.155, 1.74, -7.8], [-1.513, 2.682, -7.274], [-3.106, 0.017, -7.275], [-7.673, 2.649, -7.256], [-4.635, 2.649, -7.258], [-6.154, -0.052, -7.156], [-6.154, -0.009, -5.296], [-3.082, 0.007, -5.357], [-4.606, 2.665, -5.346], [-0.01, 0.002, -5.345], [-1.536, 2.672, -5.356], [-0.014, 1.772, -4.716], [-4.604, -0.894, -4.716], [-6.154, 1.783, -4.722], [-1.546, 4.446, -4.731], [-3.071, 1.78, -4.73], [0.0, 1.776, -2.831], [-4.615, -0.888, -2.831], [-6.153, 1.776, -2.831], [-1.538, 4.441, -2.831], [-3.077, 1.776, -2.831], [-1.538, 0.888, -2.204], [-6.153, -1.776, -2.204], [0.0, 3.553, -2.204], [-3.077, 3.553, -2.204], [-4.615, 0.888, -2.204], [-1.538, 0.888, -0.317], [-6.153, -1.776, -0.317], [0.0, 3.553, -0.317], [-3.077, 3.553, -0.317], [-4.615, 0.888, -0.317], [-6.153, 0.0, 0.314], [-3.077, 0.0, 0.314], [-4.615, 2.664, 0.314], [0.0, 0.0, 0.314], [-1.538, 2.664, 0.314], [-6.153, 0.0, 2.206], [-3.077, 0.0, 2.206], [-4.615, 2.664, 2.206], [0.0, 0.0, 2.206], [-1.538, 2.664, 2.206], [-1.538, 0.888, 2.831], [-6.153, -1.776, 2.831], [0.0, 3.553, 2.831], [-3.077, 3.553, 2.831], [-4.615, 0.888, 2.831], [-1.545, 0.879, 4.774], [-6.16, -1.762, 4.698], [-0.01, 3.537, 4.731], [-3.061, 3.547, 4.732], [-4.61, 0.899, 4.698], [0.006, 1.769, 5.383], [-4.611, -0.88, 5.278], [-6.158, 1.787, 5.277], [-1.533, 4.423, 5.407], [-3.089, 1.777, 5.383], [-4.697, 2.767, 7.796], [-4.616, -0.852, 7.118], [-6.155, 1.813, 7.116], [-3.107, 1.774, 7.307], [-3.131, -0.04, 7.876], [-6.077, 0.102, 7.793], [-1.54, 4.387, 7.369], [0.025, 1.773, 7.306], [-7.639, 2.624, 7.878], [-1.54, 2.538, 8.054], [-3.988, 1.61, 10.308], [-1.54, 2.202, 9.946], [-1.543, -0.708, 10.402], [-6.776, -1.051, 10.307], [-1.502, 2.118, 12.994], [-4.104, -0.676, 13.53], [-6.649, 1.954, 13.52], [-6.602, -0.69, 15.967], [-4.057, 1.969, 15.98], [-1.59, -0.735, 15.882], [-6.673, 2.028, 18.462], [-4.143, -0.646, 18.758], [-1.453, 2.04, 18.443]]}}], "notes_on_the_results": {"notes": ["in its cell the two crystals have mixed, so the interface isn't abrupt: the barrier there is that of the mixed layer found, and not of the contact's own crystal and face, and the interface energy includes the heat of that reaction, as far as this thin cell and short search let it go", "the search could add or remove atoms at the chemical potentials given, as if from a reservoir, and the interface energy includes what that gained; had the two crystals been their only source, with pure elements left over, the same cells would give 0.52 J/m², or less if those elements reacted in turn"]}, "run_times": ["structure search with the learned potential PET-MAD, 2 runs (82 to 92 atoms): 393 to 518 s each on 16 vCPUs (AMD EPYC).", "r²SCAN relaxation in our DFT code (92 atoms): 355 s on 16 vCPUs (Intel Xeon).", "r²SCAN single point in our DFT code (92 atoms): 137 s on 16 vCPUs (AMD EPYC)."]}